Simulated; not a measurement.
{"material": "Nb₂AlC on GaN(0001)", "family": "contacts to nitride semiconductors", "design": {"semiconductor": "GaN", "face": "(0001)", "contact": "Nb2AlC"}, "name": "Nb₂AlC on GaN(0001)", "semiconductor": "GaN", "semiconductor_face": "(0001)", "contact": "Nb2AlC", "contact_structure": "MAX phase", "contact_space_group": "P6_3/mmc", "spin": "none, so any magnetic order is left out", "terminating_element": null, "segregated_element": null, "method": "Periodic cells of alternating semiconductor and contact, each with two interfaces and its own orientation of the contact, which takes the strain. The learned potential PET-MAD chose each cell's endings and arrangement. Our DFT code then relaxed all but the semiconductor's middle in r²SCAN (PAW, 480 eV). A barrier joins r²SCAN's Fermi level to the bulk's HSE06 band edges through the electrostatic potential in that middle, with spin–orbit coupling in the valence edge. It is the named face's, and the interface energy is the mean of that face's and the opposite one's. The interface energy is against the bulk semiconductor and the strained contact, whose strain energy is the learned potential's, at the chemical potentials given, which are in the middle of any range that is left free, and against the pure element for any added atoms. That with no reservoir has each cell at the potentials that favour it least, of those that the two crystals allow. A relaxation has settled once its forces are under 0.12 eV/Å and the next step promises under 0.03 eV, or once they are under 0.35 eV/Å and two steps have gained under 0.03 eV.", "check_against_measurements": {"summary": "This method failed its comparison with measurements on such contacts. Against published electron barriers of 13 contacts on GaN and AlN, it was 1.16 eV off (root mean square), though studies of n-type and p-type layers differ by more than that among themselves. Within one study, the difference between two contacts was 1.00 eV off, which is worse than the 0.42 eV of predicting none. AlGaN₂, BN, most compounds and interface energies are unchecked. That comparison came before the search was made to favour stoichiometric faces, and a rerun of most of its cases was still worse than predicting none. The calculated gaps of GaN and AlN are 3.15 and 5.61 eV, against a measured 3.43 (Liu et al., MRS Proceedings) and 6.02 (Physical Review B 82, 075208, 2010). So these values are this method's, and aren't known to be a real contact's.", "properties": {}}, "notes": ["on this polar face the barrier is rough, as the potential's slope in the semiconductor's middle is followed in a straight line to the face", "every interface is clean and at 0 K; the search lets the outer 3 to 4 Å of each crystal mix, which for a reactive metal can take up most or all of the contact, as that may be only 11 Å thick", "the search is short and can miss the lowest arrangement, and the barriers have no image lowering or band bending", "the k-mesh is shifted to leave out the zone's centre, so states at a band's very edge aren't sampled; a negative barrier means that the Fermi level lies in the band, and its size is rough", "VASP supplied the band edges' small steps from the k-mesh to the true extrema, and the spin–orbit shift", "in choosing the cells, any more or less N than a stoichiometric face has was priced at whichever end of the semiconductor's range of chemical potentials favours it least", "the search could add or remove outer atoms, so the element that meets the contact needn't be the one that usually ends this face"], "caution": "Some of these results are doubtful; see the notes after them.", "electron_barrier_eV": -0.02, "hole_barrier_eV": 3.17, "hse06_band_gap_eV": 3.15, "interface_energy_J_per_m2": -0.66, "interface_energy_with_no_reservoir_J_per_m2": 1.65, "values_are": "means over the cells", "cells_without_a_result": 0, "barrier_standard_error_eV": 0.27, "barrier_standard_error_is": "from the 0.27 eV by which such a contact's cells usually scatter", "chemical_potentials_against_the_elements_eV": {"Ga": -0.65, "N": -0.65, "Nb": -0.42, "Al": -0.83, "C": -0.83}, "cells": [{"contact_face": "(0001)", "contact_strains_percent": [2.7, 2.7], "area_angstrom2": 26.4, "formula": "C9Al12Ga24N28Nb18", "electron_barrier_eV": -0.02, "hole_barrier_eV": 3.17, "interface_energy_J_per_m2": -0.66, "rough_electron_barrier_at_the_opposite_face_eV": 0.15, "k_mesh": [6, 6, 1], "largest_force_eV_per_angstrom": 0.096, "relaxation_settled": true, "thickest_mixed_layer_angstrom": 0.6, "contact_atoms": 39, "contact_atoms_over_3.6_angstrom_from_the_semiconductors": 26, "structure_from_the_learned_potential": {"lattice_angstrom": [[0.0, 5.523, 0.0], [-4.783, -2.761, 0.0], [1.586, 2.756, 43.528]], "species": ["Nb", "Nb", "Nb", "N", "Al", "Al", "Al", "N", "N", "N", "Ga", "Ga", "Ga", "N", "N", "N", "Ga", "Ga", "Ga", "N", "N", "N", "Ga", "Ga", "Ga", "N", "N", "N", "Ga", "Ga", "Ga", "N", "N", "N", "Ga", "Ga", "Ga", "N", "N", "N", "Ga", "Ga", "Ga", "N", "N", "N", "Ga", "Ga", "Ga", "N", "N", "N", "Ga", "Ga", "Ga", "N", "N", "N", "Al", "Al", "Al", "Nb", "Nb", "Nb", "C", "C", "C", "Nb", "Nb", "Nb", "Al", "Al", "Al", "Nb", "Nb", "Nb", "C", "C", "C", "Nb", "Nb", "Nb", "Al", "Al", "Al", "Nb", "Nb", "Nb", "C", "C", "C"], "cartesian_positions_angstrom": [[-4.737, -0.94, -14.734], [-3.182, 1.89, -14.732], [-1.628, -0.939, -14.732], [-3.181, -1.837, -13.208], [-3.183, 0.002, -12.578], [-4.777, 2.764, -12.58], [-1.59, 2.761, -12.577], [-3.183, 0.005, -10.723], [-1.586, 2.76, -10.722], [0.002, -0.0, -10.723], [-1.589, -0.919, -10.039], [-4.777, -0.919, -10.039], [-3.184, 1.843, -10.038], [-1.591, -0.92, -8.115], [-3.185, 1.842, -8.114], [-4.779, -0.92, -8.114], [-4.78, -2.76, -7.451], [-1.591, 2.762, -7.451], [-3.185, 0.001, -7.451], [-3.187, 0.001, -5.517], [0.001, -0.0, -5.517], [-1.592, 2.761, -5.517], [0.002, 1.841, -4.861], [-1.593, -0.92, -4.861], [-3.186, 1.842, -4.862], [0.0, 1.841, -2.917], [-1.594, -0.92, -2.917], [-3.188, 1.841, -2.917], [-3.188, 0.0, -2.277], [0.0, 0.0, -2.277], [-1.594, 2.761, -2.277], [-3.188, 0.0, -0.32], [0.0, 0.0, -0.32], [-1.594, 2.761, -0.32], [0.0, 1.841, 0.32], [-1.594, -0.92, 0.32], [-3.188, 1.841, 0.32], [0.0, 1.841, 2.277], [-1.594, -0.92, 2.277], [-3.188, 1.841, 2.277], [-3.188, 0.0, 2.917], [0.0, 0.0, 2.917], [-1.594, 2.761, 2.917], [-3.191, -0.0, 4.893], [-0.002, -0.002, 4.893], [-1.595, 2.761, 4.893], [-0.001, 1.84, 5.491], [-1.596, -0.92, 5.492], [-3.189, 1.841, 5.491], [-3.192, 1.84, 7.483], [-0.003, 1.841, 7.483], [-1.596, -0.921, 7.482], [-0.003, 0.0, 8.067], [-1.597, 2.761, 8.067], [-3.191, -0.0, 8.067], [-4.786, -2.762, 10.082], [-1.598, 2.761, 10.082], [-3.192, -0.0, 10.082], [-1.598, -0.92, 10.586], [-0.004, 1.841, 10.586], [-3.192, 1.841, 10.586], [-4.784, -2.76, 12.722], [-1.596, 2.762, 12.722], [-3.19, 0.001, 12.722], [-1.597, 0.919, 13.957], [-3.191, -1.842, 13.957], [-4.785, 0.919, 13.957], [-1.596, -0.922, 15.143], [-3.19, 1.84, 15.143], [-4.784, -0.922, 15.143], [-0.007, -0.002, 17.351], [-1.601, 2.76, 17.351], [-3.195, -0.002, 17.351], [-1.6, -0.921, 19.548], [-3.194, 1.84, 19.548], [-0.006, 1.84, 19.548], [-1.6, 0.92, 20.754], [-3.195, -1.841, 20.753], [-0.006, 3.681, 20.753], [-0.005, -0.002, 21.956], [-1.6, 2.76, 21.956], [-3.194, -0.002, 21.956], [-1.6, -0.916, 24.16], [-3.192, 1.839, 24.16], [-0.01, 1.837, 24.16], [-4.777, -2.769, 26.359], [-1.596, 2.767, 26.358], [-3.2, -0.008, 26.358], [-1.599, 0.917, 27.49], [-3.191, -1.844, 27.605], [-4.786, 0.917, 27.605]]}, "structure_relaxed_in_r2scan": {"lattice_angstrom": [[0.0, 5.523, 0.0], [-4.783, -2.761, 0.0], [1.589, 2.759, 43.564]], "species": ["Nb", "Nb", "Nb", "N", "Al", "Al", "Al", "N", "N", "N", "Ga", "Ga", "Ga", "N", "N", "N", "Ga", "Ga", "Ga", "N", "N", "N", "Ga", "Ga", "Ga", "N", "N", "N", "Ga", "Ga", "Ga", "N", "N", "N", "Ga", "Ga", "Ga", "N", "N", "N", "Ga", "Ga", "Ga", "N", "N", "N", "Ga", "Ga", "Ga", "N", "N", "N", "Ga", "Ga", "Ga", "N", "N", "N", "Al", "Al", "Al", "Nb", "Nb", "Nb", "C", "C", "C", "Nb", "Nb", "Nb", "Al", "Al", "Al", "Nb", "Nb", "Nb", "C", "C", "C", "Nb", "Nb", "Nb", "Al", "Al", "Al", "Nb", "Nb", "Nb", "C", "C", "C"], "cartesian_positions_angstrom": [[-4.742, -0.943, -14.684], [-3.184, 1.888, -14.69], [-1.633, -0.946, -14.69], [-3.185, -1.842, -13.212], [-3.195, 0.012, -12.578], [-4.795, 2.761, -12.578], [-1.577, 2.751, -12.579], [-3.188, 0.0, -10.69], [-1.594, 2.761, -10.69], [-0.0, 0.0, -10.69], [-1.595, -0.921, -10.049], [-4.783, -0.92, -10.048], [-3.188, 1.842, -10.048], [-1.594, -0.92, -8.098], [-3.189, 1.84, -8.098], [-4.783, -0.92, -8.097], [-4.782, -2.761, -7.459], [-1.595, 2.761, -7.459], [-3.188, -0.0, -7.459], [-3.189, 0.0, -5.507], [0.0, -0.0, -5.507], [-1.594, 2.762, -5.507], [-0.0, 1.841, -4.869], [-1.594, -0.92, -4.869], [-3.188, 1.841, -4.869], [0.0, 1.841, -2.917], [-1.594, -0.92, -2.917], [-3.188, 1.841, -2.917], [-3.188, 0.0, -2.277], [0.0, 0.0, -2.277], [-1.594, 2.761, -2.277], [-3.188, 0.0, -0.32], [0.0, 0.0, -0.32], [-1.594, 2.761, -0.32], [0.0, 1.841, 0.32], [-1.594, -0.92, 0.32], [-3.188, 1.841, 0.32], [0.0, 1.841, 2.277], [-1.594, -0.92, 2.277], [-3.188, 1.841, 2.277], [-3.188, 0.0, 2.917], [0.0, 0.0, 2.917], [-1.594, 2.761, 2.917], [-3.19, -0.0, 4.867], [-0.001, -0.0, 4.867], [-1.595, 2.761, 4.867], [-0.001, 1.841, 5.492], [-1.596, -0.92, 5.492], [-3.19, 1.841, 5.492], [-3.191, 1.84, 7.446], [-0.002, 1.84, 7.446], [-1.596, -0.921, 7.446], [-0.002, -0.0, 8.072], [-1.597, 2.761, 8.072], [-3.191, -0.0, 8.072], [-4.785, -2.762, 10.031], [-1.597, 2.76, 10.03], [-3.191, -0.001, 10.03], [-1.597, -0.922, 10.61], [-0.002, 1.84, 10.61], [-3.191, 1.84, 10.61], [-4.782, -2.764, 12.85], [-1.594, 2.758, 12.851], [-3.188, -0.003, 12.851], [-1.598, 0.92, 14.052], [-3.193, -1.842, 14.052], [-4.786, 0.92, 14.052], [-1.602, -0.919, 15.24], [-3.197, 1.842, 15.242], [-4.791, -0.919, 15.24], [-0.009, 0.002, 17.429], [-1.598, 2.763, 17.429], [-3.195, -0.002, 17.429], [-1.602, -0.92, 19.62], [-3.195, 1.841, 19.616], [-0.007, 1.842, 19.62], [-1.599, 0.919, 20.825], [-3.192, -1.843, 20.828], [-0.003, 3.68, 20.828], [-0.0, -0.004, 22.034], [-1.596, 2.756, 22.038], [-3.188, -0.002, 22.038], [-1.593, -0.928, 24.228], [-3.199, 1.843, 24.229], [0.004, 1.838, 24.228], [-4.773, -2.771, 26.432], [-1.598, 2.77, 26.432], [-3.201, -0.006, 26.432], [-1.597, 0.918, 27.56], [-3.191, -1.841, 27.672], [-4.787, 0.917, 27.672]]}}], "notes_on_the_results": {"notes": ["in cell 1 the two interfaces together hold much more N than the semiconductor's formula gives, as the search could add and remove atoms; a real contact with less N to draw on could have another barrier", "at electron barriers under 0.29 eV the Fermi level is inside r²SCAN's own conduction band, whose electrons may hold the barrier up", "a negative interface energy may mean that the two crystals gain by reacting, or may come from where a free chemical potential was put in its range. The barrier is that of the arrangements found, and another search could give a different one", "the search could add or remove atoms at the chemical potentials given, as if from a reservoir, and the interface energy includes what that gained; had the two crystals been their only source, with pure elements left over, the same cells would give 1.65 J/m², or less if those elements reacted in turn"]}, "run_times": ["structure search with the learned potential PET-MAD, 2 runs (91 to 198 atoms): 577 to 1,147 s each on 16 vCPUs (AMD EPYC).", "r²SCAN relaxation in our DFT code (91 atoms): 235 s on 16 vCPUs (Intel Xeon).", "r²SCAN single point in our DFT code (91 atoms): 306 s on 16 vCPUs (AMD EPYC)."]}